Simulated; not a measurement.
{"material": "amorphous Al₀.₆Sc₀.₄O₁.₅ on InGaAs₂", "family": "amorphous insulators on silicon, germanium and other cubic channels", "design": {"channel": "InGaAs2", "host": "Al", "guest": "Sc", "share": 0.4, "nitrogen": 0}, "what": "one cell of amorphous Al₀.₆Sc₀.₄O₁.₅", "formula": "Al29Sc19O72", "method": "Quenched from the melt with the learned potential PET-MAD, which also gave the vibrations, and relaxed with its cell in r²SCAN (our DFT code). The gap with vibrations is from one snapshot, so its difference from the gap at rest is noisy. A gap is at Γ. It passes over one filled level for every 20 anions, and up to as many empty ones that are spread over fewer than ten atoms. Our DFT code is version 0.2.0, and VASP is version 6.6.1, in our patched build r10. PET-MAD gives forces in two ways, as the gradient of its energy and by a quicker direct prediction, which needn't agree with it. This cell was quenched with the gradient, and the glasses in the method's own check against measurements with the direct forces. The optical permittivity is from r²SCAN in VASP.", "check_against_measurements": {"summary": "This method failed its check, against internal photoemission from one group on 12 channels and photoemission from seven groups on silicon. Between channels, a change in the insulator's conduction edge over the channel's valence edge was 0.68 eV off (root mean square), where 0.5 was allowed and predicting no change gives 0.70. A change of insulator was 0.69 eV off for electrons, against 0.64, and 0.87 for holes, against 0.92. Without silica, both were about twice as far off as predicting no change. Against internal photoemission, the conduction edges of insulators other than silica lay 0.5 eV too low on silicon, on average, and 0.5 eV too high on germanium. Barriers for holes were 0.7 eV too high on average, and Al₂O₃'s and HfO₂'s on silicon 0.9 to 2.3 eV too high. Nine of the alloy channels weren't compared, SiGe among them. The channel's gap, which the barrier for electrons subtracts, is unchecked, as are the density, the permittivity and the bonds.", "properties": {}}, "caveats": ["By our own rule, a cell is partly crystallised if its cations' strongest Bragg peak is over half a perfect crystal's. Glassy ones have 0.15 to 0.4 of it, and some lie between.", "The hybrid's gaps of these glasses can miss those of real films by about 2 eV either way. Silica's is 9.9 eV against a measured 8.9 (Afanas'ev and Stesmans, 2000)."], "quench_ps": 13.8, "partly_crystallised": false, "density_g_cm3": 3.205, "optical_permittivity_zz": 3.23, "gap_ev": {"r2scan": 4.41, "hse06": 5.537, "dielectric_dependent_pbe0": 6.864, "dielectric_dependent_pbe0_with_vibrations": 6.633}, "cations": {"Al": {"anions_around": 4.241, "median_bond_angstrom": 1.784}, "Sc": {"anions_around": 5.842, "median_bond_angstrom": 2.135}}, "largest_force_left_ev_angstrom": 0.059, "structure_from_learned_potential": {"lattice_angstrom": [[11.287, 0.0, 0.0], [0.0, 11.287, 0.0], [0.0, 0.0, 11.287]], "sites_fractional": [["O", 0.4603, 0.7184, 0.6304], ["O", 0.9574, 0.1433, 0.7581], ["O", 0.1078, 0.4031, 0.9664], ["O", 0.4173, 0.1624, 0.2204], ["O", 0.1199, 0.5761, 0.7884], ["Al", 0.6907, 0.978, 0.0285], ["Al", 0.9367, 0.6438, 0.4985], ["O", 0.3118, 0.6861, 0.8145], ["O", 0.4961, 0.2679, 0.614], ["Sc", 0.0977, 0.9501, 0.0822], ["O", 0.3352, 0.3446, 0.3676], ["O", 0.4512, 0.8296, 0.9046], ["Al", 0.5301, 0.5995, 0.7103], ["O", 0.2486, 0.5369, 0.2114], ["Al", 0.929, 0.3077, 0.1329], ["O", 0.0364, 0.9809, 0.906], ["Al", 0.0334, 0.5128, 0.6751], ["O", 0.4457, 0.9985, 0.5952], ["O", 0.1155, 0.0116, 0.6051], ["Al", 0.9046, 0.0183, 0.8295], ["Al", 0.6462, 0.0735, 0.7865], ["Sc", 0.3409, 0.3636, 0.5687], ["Al", 0.3419, 0.0349, 0.2747], ["Al", 0.7685, 0.3803, 0.9023], ["Al", 0.2262, 0.477, 0.0584], ["O", 0.1204, 0.8157, 0.2108], ["O", 0.7134, 0.0733, 0.6467], ["O", 0.6154, 0.3899, 0.9441], ["Al", 0.4135, 0.6625, 0.9402], ["O", 0.3877, 0.7186, 0.3102], ["Sc", 0.2525, 0.7187, 0.1612], ["O", 0.0251, 0.5068, 0.5197], ["O", 0.8398, 0.3067, 0.0112], ["Sc", 0.9631, 0.358, 0.4364], ["O", 0.276, 0.5268, 0.4819], ["Al", 0.7199, 0.7837, 0.3855], ["Sc", 0.1343, 0.7381, 0.8764], ["O", 0.8355, 0.2934, 0.5549], ["O", 0.0469, 0.2086, 0.1177], ["O", 0.834, 0.8751, 0.3306], ["Al", 0.1169, 0.3426, 0.8203], ["Al", 0.6092, 0.7894, 0.8642], ["Sc", 0.5266, 0.5853, 0.241], ["Sc", 0.3615, 0.9678, 0.9957], ["O", 0.7589, 0.0446, 0.8991], ["Sc", 0.1497, 0.0539, 0.7854], ["O", 0.4381, 0.6882, 0.095], ["O", 0.65, 0.2656, 0.1869], ["O", 0.9576, 0.4594, 0.1549], ["O", 0.9049, 0.9078, 0.7099], ["Al", 0.543, 0.9866, 0.4752], ["O", 0.7051, 0.8236, 0.9892], ["Sc", 0.3672, 0.8476, 0.7365], ["Al", 0.2802, 0.528, 0.7914], ["Sc", 0.4922, 0.8365, 0.2034], ["O", 0.6314, 0.7404, 0.2648], ["O", 0.3286, 0.0202, 0.7996], ["O", 0.7394, 0.04, 0.1629], ["O", 0.8357, 0.5188, 0.8801], ["O", 0.222, 0.8432, 0.9933], ["Al", 0.175, 0.2242, 0.0294], ["Al", 0.7379, 0.3546, 0.2924], ["O", 0.1726, 0.2092, 0.8712], ["Sc", 0.3973, 0.6535, 0.4714], ["O", 0.6432, 0.8694, 0.4922], ["O", 0.6961, 0.4872, 0.1923], ["O", 0.7407, 0.2926, 0.7729], ["O", 0.4199, 0.4831, 0.7136], ["O", 0.0078, 0.0148, 0.264], ["O", 0.9109, 0.9024, 0.0868], ["Sc", 0.011, 0.8267, 0.3409], ["O", 0.6393, 0.4963, 0.6644], ["O", 0.2283, 0.0778, 0.0568], ["O", 0.1011, 0.365, 0.3228], ["Al", 0.1771, 0.1193, 0.5157], ["Al", 0.8803, 0.2623, 0.6993], ["O", 0.8644, 0.6529, 0.1128], ["O", 0.5383, 0.5664, 0.4199], ["Al", 0.8728, 0.5621, 0.2398], ["O", 0.2688, 0.3246, 0.1064], ["O", 0.6265, 0.1063, 0.4152], ["O", 0.5487, 0.6384, 0.8615], ["O", 0.9203, 0.623, 0.6647], ["O", 0.8284, 0.4727, 0.3685], ["Al", 0.8429, 0.6487, 0.7939], ["Al", 0.3784, 0.3136, 0.2202], ["O", 0.7771, 0.6764, 0.4853], ["Sc", 0.9791, 0.5457, 0.0025], ["Al", 0.4101, 0.1217, 0.6876], ["Al", 0.6106, 0.388, 0.0989], ["Al", 0.0446, 0.8769, 0.6367], ["O", 0.6051, 0.9208, 0.7736], ["O", 0.4754, 0.4254, 0.1667], ["O", 0.7206, 0.7351, 0.758], ["Sc", 0.7326, 0.8823, 0.6486], ["Al", 0.2234, 0.4569, 0.3458], ["O", 0.0553, 0.2037, 0.4721], ["O", 0.333, 0.915, 0.1729], ["Al", 0.8655, 0.9768, 0.2176], ["O", 0.4727, 0.9663, 0.3363], ["O", 0.6465, 0.3501, 0.4188], ["O", 0.957, 0.658, 0.3368], ["O", 0.5207, 0.1633, 0.8043], ["O", 0.9383, 0.7228, 0.9024], ["Al", 0.8521, 0.7747, 0.0261], ["Sc", 0.5903, 0.1116, 0.2392], ["O", 0.3347, 0.5136, 0.945], ["O", 0.8758, 0.2675, 0.2783], ["O", 0.227, 0.0798, 0.3684], ["Sc", 0.6886, 0.5095, 0.4937], ["O", 0.1423, 0.6234, 0.0323], ["O", 0.9864, 0.3745, 0.7379], ["Sc", 0.6682, 0.2227, 0.5379], ["Sc", 0.5582, 0.3498, 0.768], ["Sc", 0.0799, 0.1778, 0.2972], ["O", 0.282, 0.1873, 0.6104], ["O", 0.2191, 0.3985, 0.7139], ["O", 0.5398, 0.985, 0.0782], ["O", 0.0195, 0.7847, 0.516], ["O", 0.164, 0.843, 0.7343]]}, "structure_after_r2scan": {"lattice_angstrom": [[11.261, -0.013, -0.069], [-0.013, 11.528, -0.044], [-0.069, -0.044, 11.131]], "sites_fractional": [["O", 0.4589, 0.7207, 0.634], ["O", 0.957, 0.1438, 0.7585], ["O", 0.1084, 0.4066, 0.9664], ["O", 0.4184, 0.1631, 0.2201], ["O", 0.1224, 0.5704, 0.7824], ["Al", 0.6875, 0.9775, 0.0258], ["Al", 0.9329, 0.6432, 0.4965], ["O", 0.3084, 0.6829, 0.8163], ["O", 0.507, 0.2911, 0.6044], ["Sc", 0.0997, 0.9468, 0.0869], ["O", 0.3384, 0.3437, 0.3684], ["O", 0.4479, 0.8273, 0.9033], ["Al", 0.5357, 0.6056, 0.7122], ["O", 0.2513, 0.5337, 0.2126], ["Al", 0.9372, 0.3126, 0.1324], ["O", 0.032, 0.9878, 0.9116], ["Al", 0.0257, 0.5131, 0.674], ["O", 0.446, 0.9975, 0.5948], ["O", 0.1178, 0.0099, 0.6075], ["Al", 0.9009, 0.0234, 0.8312], ["Al", 0.6421, 0.0756, 0.785], ["Sc", 0.3461, 0.3615, 0.5677], ["Al", 0.3433, 0.0373, 0.2734], ["Al", 0.7701, 0.3812, 0.8986], ["Al", 0.2282, 0.4752, 0.0579], ["O", 0.1246, 0.8153, 0.217], ["O", 0.7089, 0.0721, 0.6445], ["O", 0.6185, 0.3903, 0.9425], ["Al", 0.4128, 0.6621, 0.9416], ["O", 0.3835, 0.7195, 0.314], ["Sc", 0.2486, 0.7142, 0.1621], ["O", 0.0245, 0.5102, 0.5172], ["O", 0.8525, 0.314, 0.0043], ["Sc", 0.9667, 0.3595, 0.4364], ["O", 0.2763, 0.523, 0.4835], ["Al", 0.7182, 0.7839, 0.3856], ["Sc", 0.1314, 0.73, 0.8761], ["O", 0.8407, 0.2874, 0.5506], ["O", 0.0522, 0.2126, 0.12], ["O", 0.8314, 0.8749, 0.3313], ["Al", 0.1227, 0.344, 0.8208], ["Al", 0.606, 0.7922, 0.8646], ["Sc", 0.5201, 0.5873, 0.2396], ["Sc", 0.3602, 0.9632, 0.9959], ["O", 0.757, 0.0501, 0.9005], ["Sc", 0.1427, 0.0582, 0.7917], ["O", 0.4335, 0.6904, 0.0976], ["O", 0.6523, 0.2669, 0.1831], ["O", 0.9594, 0.4624, 0.1576], ["O", 0.9038, 0.9128, 0.7113], ["Al", 0.5462, 0.9903, 0.4764], ["O", 0.706, 0.8267, 0.9894], ["Sc", 0.3555, 0.8389, 0.7378], ["Al", 0.2836, 0.5257, 0.7897], ["Sc", 0.4875, 0.8362, 0.2099], ["O", 0.627, 0.7385, 0.2652], ["O", 0.3225, 0.0129, 0.8037], ["O", 0.7409, 0.0379, 0.1612], ["O", 0.834, 0.5181, 0.8744], ["O", 0.2166, 0.8403, 0.9926], ["Al", 0.1801, 0.2197, 0.0327], ["Al", 0.7421, 0.3547, 0.2914], ["O", 0.1728, 0.2106, 0.8731], ["Sc", 0.3934, 0.6505, 0.4749], ["O", 0.6441, 0.8725, 0.4916], ["O", 0.7003, 0.4862, 0.1925], ["O", 0.7424, 0.2957, 0.7663], ["O", 0.4248, 0.4917, 0.7121], ["O", 0.0079, 0.0151, 0.2635], ["O", 0.9154, 0.8927, 0.0929], ["Sc", 0.0064, 0.8216, 0.3393], ["O", 0.6448, 0.5049, 0.6665], ["O", 0.2286, 0.0754, 0.059], ["O", 0.1043, 0.3614, 0.3237], ["Al", 0.1803, 0.1172, 0.5189], ["Al", 0.8843, 0.2622, 0.6978], ["O", 0.8594, 0.6487, 0.1083], ["O", 0.533, 0.5653, 0.4192], ["Al", 0.8662, 0.5604, 0.2377], ["O", 0.2736, 0.324, 0.1039], ["O", 0.6261, 0.1087, 0.4136], ["O", 0.5501, 0.642, 0.8669], ["O", 0.9136, 0.6201, 0.6627], ["O", 0.8307, 0.4725, 0.3713], ["Al", 0.8345, 0.6471, 0.791], ["Al", 0.3829, 0.3125, 0.2206], ["O", 0.7728, 0.6748, 0.4812], ["Sc", 0.9761, 0.5423, 0.0017], ["Al", 0.4011, 0.1059, 0.6965], ["Al", 0.6115, 0.3895, 0.0988], ["Al", 0.0425, 0.8786, 0.6373], ["O", 0.6066, 0.9246, 0.7802], ["O", 0.4776, 0.4251, 0.1686], ["O", 0.7143, 0.7367, 0.7546], ["Sc", 0.7307, 0.8871, 0.6509], ["Al", 0.2256, 0.4529, 0.3462], ["O", 0.0608, 0.2043, 0.4765], ["O", 0.3312, 0.916, 0.1734], ["Al", 0.8655, 0.974, 0.2183], ["O", 0.4738, 0.9685, 0.336], ["O", 0.6499, 0.351, 0.4166], ["O", 0.9521, 0.6579, 0.334], ["O", 0.5165, 0.1646, 0.7947], ["O", 0.935, 0.7198, 0.8992], ["Al", 0.8515, 0.7717, 0.026], ["Sc", 0.5925, 0.114, 0.2352], ["O", 0.3365, 0.5157, 0.9468], ["O", 0.8795, 0.2714, 0.2766], ["O", 0.229, 0.081, 0.3689], ["Sc", 0.6861, 0.51, 0.4909], ["O", 0.1408, 0.6213, 0.0328], ["O", 0.9925, 0.3725, 0.7327], ["Sc", 0.6702, 0.2258, 0.5368], ["Sc", 0.5587, 0.3588, 0.7609], ["Sc", 0.08, 0.1757, 0.3001], ["O", 0.2886, 0.1838, 0.614], ["O", 0.2332, 0.3909, 0.7213], ["O", 0.5375, 0.9863, 0.0746], ["O", 0.0144, 0.7841, 0.5174], ["O", 0.1604, 0.8359, 0.7337]]}, "run_times": ["r²SCAN and HSE06 on the channel's crystal in our DFT code (8 atoms): 279 s on 16 vCPUs (AMD EPYC).", "melt and quench of the insulator on the channel with PET-MAD, 10 runs (260 atoms): 1,115 to 1,648 s each on 16 vCPUs (AMD EPYC).", "r²SCAN relaxation of the stack in our DFT code, 10 runs (260 atoms): 337 to 635 s each on 16 vCPUs (Intel Xeon).", "melt, quench and vibrations of the glass with PET-MAD, on its energy's gradient, 6 runs (120 atoms): 4,727 to 6,470 s each on 4 vCPUs (AMD EPYC).", "r²SCAN relaxation of the glass in our DFT code, 6 runs (120 atoms): 96 to 236 s each on 16 vCPUs (AMD EPYC, Intel Xeon).", "levels of the glass in our DFT code, once with HSE06 and twice with dielectric-dependent PBE0, 6 runs (120 atoms): 203 to 585 s each on 16 vCPUs (AMD EPYC, Intel Xeon)."]}